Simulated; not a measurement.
{"formula": "Yb2CoOsO6", "space_group": "P-1", "property": "magnetic ground state among collinear orders", "method": {"name": "r²SCAN+U (U = 2.3 eV on Co)", "program": "dft", "known_error": "On oxides and halides with a U in our tests, it told rightly whether a magnet has a net moment or is an antiferromagnet in 158 of 184, missed measured ordered moments by 0.3 μB on average, and gave an order to 10 of 11 that really have none."}, "notes": ["The moments are spins alone, and a site's is that within a sphere whose radius is about 0.4 of its atom's shortest bond. That holds only a third to three quarters of a 4d or 5d ion's spin.", "A label such as O2 counts that element's sites, in the structure's order.", "The values with spin–orbit coupling rest on a further run, with no atom moved and the spins started along c. All the others leave it out.", "The crystal's structure is within 0.1 Å of space group C2/m.", "r²SCAN binds trivalent Yb too weakly, by about 0.6 eV for each Yb atom beyond its usual error, and divalent YbCl₂ by 0.4, in our tests against measurement. It also puts Yb's filled 4f levels too high, which narrows the gap of a compound of divalent Yb or closes it.", "The magnetic orders were compared without spin–orbit coupling, which is strong on Os, and can change which is lowest.", "With a U, an order of the d orbitals can distort a crystal far more than it really does."], "caution": "Some of these results are doubtful; see the notes after them.", "structure": {"cell": {"a": 5.441, "b": 5.449, "c": 5.472, "alpha": 119.25, "beta": 90.49, "gamma": 119.29}, "sites": [["Yb", "2i", 0.2509, 0.4969, 0.7211], ["Co", "1a", 0, 0, 0], ["Os", "1f", 0.5, 0, 0.5], ["O", "2i", 0.1842, 0.8639, 0.6728], ["O", "2i", 0.2655, 0.5263, 0.145], ["O", "2i", 0.3212, 0.1375, 0.323]], "relaxed_in": "r²SCAN+U (U = 2.3 eV on Co)", "starting_structure": "a calculated one from the Alexandria database"}, "values": {"magnetic_order": "antiferromagnetic", "kind_of_order_is_decided_in_this_method": false, "net_moment_μB_per_formula_unit": 0.0, "site_moments_μB": {"Yb": [0.54, -0.54], "Co": [2.56, -2.56], "Os": [1.28, -1.28], "O2": [0.09, -0.09], "O3": [0.07, -0.07], "O1": [0.13, -0.13]}, "with_spin_orbit": {"sizes_of_spin_moments_μB": {"Yb": 0.45, "Co": 2.56, "Os": 1.22}}, "without_it_on_the_same_k_points": {"sizes_of_spin_moments_μB": {"Yb": 0.54, "Co": 2.56, "Os": 1.28}}, "list_of_orders": [{"order": "the ground state's order (spins opposed in half of the Co–Os pairs at 3.86 Å, all at 3.92 Å and none of the Os–Yb pairs at 3.23 Å)", "energy_meV_per_magnetic_atom": -22}, {"order": "spins opposed in half of the Co–Os pairs at 3.86 Å, all at 3.92 Å and all of the Os–Yb pairs at 3.23 Å", "energy_meV_per_magnetic_atom": -21}, {"order": "Co opposed to Yb and Os (spins opposed in all of the Co–Os pairs at 3.86 Å, all at 3.92 Å and none of the Os–Yb pairs at 3.23 Å)", "energy_meV_per_magnetic_atom": -17.7}, {"order": "Os opposed to Yb and Co (spins opposed in all of the Co–Os pairs at 3.86 Å, all at 3.92 Å and all of the Os–Yb pairs at 3.23 Å)", "energy_meV_per_magnetic_atom": -3.7}, {"order": "parallel spins", "energy_meV_per_magnetic_atom": 0}]}, "ground_state": {"method": "r²SCAN+U", "program": "dft", "energy_above_hull_meV_per_atom": 54}, "notes_on_the_results": {"notes": ["By their coarse meshes of k-points, the list's energies can be several meV off.", "The crystal's relaxation began in space group C2/m with 10 atoms in the primitive cell, and didn't keep that symmetry.", "The magnetic order is undecided, since the lowest states are too close to rank with confidence. One of them has a net moment of 1.0 μB per formula unit, and the values are for another. Co and Os spins are opposed in all of the Co–Os pairs at 3.84 Å and in none at 3.87 Å. Yb spins are opposed in half of the Yb–Yb pairs at 3.65 Å and in all at 3.91 Å. The spins form alternating (101) layers, 2.8 Å apart. The pairs of Co and Os spins that O bridges at over 140° are Co–O–Os at 3.84 Å (149°) and 3.92 Å (143°), all opposed; and Co–O–Os at 3.87 Å (149°), all parallel.", "This is the lowest state found from 33 collinear starts. The list's distances and energies, per Yb or Co or Os atom, are from rougher runs with fewer k-points, on one structure close to the final one. With the two compared states relaxed and with the full k-points, this state lies 22 meV per Yb or Co or Os atom below parallel spins. The list leaves out further states, from −11.4 up.", "The electrons with a U may settle in several states, and this is the lowest that a search found in this cell. The orbitals with a U have less symmetry than the starting structure, and the atoms were free to follow.", "The crystal comes out as a metal with its U, which suits insulators: a U favours moments, and an order of charges or orbitals that would open a gap can be missed."]}}